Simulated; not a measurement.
{"formula": "MgCdTe2", "space_group": "P3m1", "property": "phonon spectrum", "method": {"name": "harmonic phonons by finite displacements in r²SCAN+rVV10", "program": "The DFT code for the forces and phonopy 4.13 for the dynamical matrices, with our own scripts for the force constants, their interpolation and the sums", "known_error": "In our tests of r²SCAN on insulators without moments, the highest optical frequency at Γ, without any longitudinal shift, was typically 1.3% from the measured one (91 crystals) and the entropy at 298 K 1.2% (62), with nine in ten within about 6 and 4%, but one soft polar mode was 30% too low. Those tests had phonopy's usual interpolation, and not this one, which hasn't been tested against measurement. It's least sure for the softest sound waves, which it can make too stiff or too soft, and so for the displacements, above all in layers, chains or molecules."}, "notes": ["The force constants are from frozen waves at 4 distinct wavevectors, on a superlattice that is at least 9 Å across.", "The LO–TO splitting is from Born charges and ε∞ found by perturbation theory with r²SCAN.", "The optical frequencies at Γ are without the shift of the longitudinal modes.", "On a superlattice under 10 Å across the displacements may be off by 5% or more, since it has few of the long waves on which they rest.", "The sums over the modes are given whether or not the crystal survives to each temperature, and leave out anharmonicity and thermal expansion.", "An instability between the calculated wavevectors could be missed, as could a weak one to a uniform strain.", "The Debye temperature is that of a Debye spectrum with the same mean frequency, and can lie far from the usual one, which rests on the sound waves.", "The values leave out spin–orbit coupling.", "The remaining notes are on the crystal's structure and ground state.", "The gap in r²SCAN+rVV10 is typically 20 to 30% too narrow, by our tests.", "With spin–orbit coupling a gap in r²SCAN+rVV10 is usually too narrow, so it needn't be nearer the real one than the gap without."], "structure": {"cell": {"a": 4.584, "c": 7.483}, "sites": [["Mg", "1a", 0, 0, 0], ["Cd", "1b", "1/3", "2/3", 0.4951], ["Te", "1a", 0, 0, 0.6266], ["Te", "1b", "1/3", "2/3", 0.1175]], "relaxed_in": "r²SCAN+rVV10", "starting_structure": "a calculated one from the Alexandria database"}, "values": {"has_imaginary_modes": false, "highest_frequency_cm-1": 277, "optical_frequencies_at_gamma_cm-1": [33, 33, 116, 140, 140, 142, 243, 243, 250], "highest_longitudinal_frequency_at_gamma_cm-1": 277, "frequencies_at_zone_boundary_cm-1": {"A": [24, 24, 30, 30, 67, 90, 139, 139, 159, 243, 243, 276], "M": [29, 46, 47, 63, 104, 122, 135, 144, 151, 237, 238, 264], "L": [33, 36, 45, 49, 115, 122, 143, 144, 146, 237, 238, 273]}, "dispersion_cm-1": {"(ζ, 0, 0)": {"ζ = 0": [0, 0, 0, 33, 33, 116, 140, 142, 151, 243, 250, 266], "ζ = 1/8*": [14, 17, 34, 36, 50, 115, 140, 141, 152, 243, 248, 265], "ζ = 1/4*": [23, 31, 42, 59, 77, 115, 137, 142, 153, 241, 243, 265], "ζ = 3/8*": [28, 42, 46, 65, 96, 120, 135, 143, 152, 238, 239, 265], "ζ = 1/2": [29, 46, 47, 63, 104, 122, 135, 144, 151, 237, 238, 264]}, "(ζ, ζ, 0)": {"ζ = 0": [0, 0, 0, 33, 33, 116, 140, 142, 151, 243, 250, 266], "ζ = 1/6*": [34, 35, 53, 59, 80, 116, 136, 144, 152, 239, 244, 263], "ζ = 1/4*": [43, 48, 60, 70, 97, 118, 131, 148, 149, 237, 244, 259], "ζ = 1/3*": [44, 57, 58, 79, 105, 113, 129, 148, 151, 237, 245, 255], "ζ = 1/2": [29, 46, 47, 63, 104, 122, 135, 144, 151, 237, 238, 264]}, "(0, 0, ζ)": {"ζ = 0": [0, 0, 0, 33, 33, 118, 140, 140, 153, 243, 243, 277], "ζ = 1/8*": [8, 8, 21, 33, 33, 115, 140, 140, 154, 243, 243, 277], "ζ = 1/4*": [16, 16, 32, 32, 41, 107, 140, 140, 156, 243, 243, 276], "ζ = 3/8*": [21, 21, 31, 31, 58, 97, 139, 139, 158, 243, 243, 276], "ζ = 1/2": [24, 24, 30, 30, 67, 90, 139, 139, 159, 243, 243, 276]}}, "density_of_states": {"bin_width_cm-1": 20, "percent_of_modes": [1, 14, 15, 5, 3, 11, 7, 20, 0, 0, 0, 7, 11, 7]}, "mean_frequency_cm-1": 130, "mean_frequency_by_element_cm-1": {"Mg": 227, "Cd": 95, "Te": 99}, "debye_temperature_of_the_mean_frequency_K": 250, "widest_gap_cm-1": 78, "branch_groups": [{"branches": 6, "range_cm-1": [0, 122], "kinetic_energy_percent": {"Te": 68, "Cd": 26}}, {"branches": 3, "range_cm-1": [129, 159], "kinetic_energy_percent": {"Te": 52, "Cd": 47}}, {"branches": 3, "range_cm-1": [237, 277], "kinetic_energy_percent": {"Mg": 88, "Te": 11}}], "zero_point_energy_meV_per_atom": 24.2, "vibrational_free_energy_meV_per_atom": {"50 K": 22, "100 K": 15, "200 K": -13, "298 K": -52, "600 K": -216, "1000 K": -493}, "vibrational_entropy_J_per_K_mol_atoms": {"50 K": 8.9, "100 K": 19.2, "200 K": 33.6, "298 K": 42.9, "600 K": 59.9, "1000 K": 72.6}, "isochoric_heat_capacity_J_per_K_mol_atoms": {"50 K": 11.3, "100 K": 18.2, "200 K": 22.7, "298 K": 23.9, "600 K": 24.7, "1000 K": 24.8}, "isochoric_specific_heat_at_298_K_J_per_g_K": 0.244, "mean_on_site_force_constant_N_per_m": {"Mg": 80, "Cd": 78, "Te": 97}, "rms_displacement_along_one_axis_at_298_K_Å": {"Mg": 0.148, "Cd": 0.158, "Te": 0.138}, "rms_displacement_along_one_axis_at_0_K_Å": {"Mg": 0.064, "Cd": 0.049, "Te": 0.044}, "rms_displacement_by_axis_at_298_K_Å": {"Mg": {"c": 0.151, "perpendicular to c": 0.147}, "Cd": {"c": 0.16, "perpendicular to c": 0.157}, "Te": {"c": 0.137, "perpendicular to c": 0.138}}}, "ground_state": {"method": "r²SCAN+rVV10", "program": "dft", "energy_above_hull_meV_per_atom": 4, "magnetic_order": "none"}, "notes_on_the_results": {"notes": ["For the interpolation, each force constant, apart from the dipoles' part, which is summed by Ewald's method, is shared among its pair's periodic images, with weights that fall as the seventh power of their distance, and the shares are then adjusted to meet Born and Huang's conditions of rotational invariance and zero stress. That leaves the modes at the superlattice's own wavevectors as they were calculated.", "The zone's boundary is listed only where a wave doubles the cell. The softest mode there has 50% of its kinetic energy on Te and 50% on Cd, and moves the atoms mostly perpendicular to c.", "The dispersion's lines are in the reciprocal axes of the conventional cell, and run from Γ up to the wave that doubles the primitive cell. A point with * is interpolated, which is least sure for the lowest branches, and can make a real mode imaginary, or an imaginary one real. At ζ = 0 the longitudinal modes have their shift for that direction. On a superlattice under 10 Å across, a low mode with * can be off by half or more, as one was in our test of HfVGe."]}, "run_times": {"this_property": ["r²SCAN+rVV10 single point, 9 runs (4 atoms, 288 k-points): 15 to 31 s each on 4 vCPUs (AMD EPYC), summing to 4.1 min.", "r²SCAN+rVV10 single point, 20 runs (8 atoms, 144 k-points): 15 to 24 s each on 16 vCPUs (AMD EPYC), summing to 6.0 min.", "r²SCAN DFPT permittivity and Born charges with their ground state (4 atoms, 144 k-points, further k-points of its own for the field's response): 47 s on 4 vCPUs (AMD EPYC).", "phonopy, phonon spectrum and thermal properties from given force constants (4 atoms): 1 s on 4 vCPUs (Intel Xeon).", "phonopy, phonon spectrum and thermal properties from given force constants (4 atoms): 2 s on 1 vCPU (Intel Xeon).", "phonopy, phonon density of states from given force constants (4 atoms): 1 s on 1 vCPU (Intel Xeon).", "phonopy, phonon dispersion from given force constants (4 atoms): 1 s on 1 vCPU (Intel Xeon).", "Together these used 1.9 vCPU-hours."]}}